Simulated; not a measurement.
{"formula": "Ag2SiTe3", "space_group": "P2_1/c", "property": "surface energy and band edges", "of": {"face": "(0 0 1)", "termination": "Ag, with Te at 0.99 Å beneath it as cut"}, "method": {"name": "r²SCAN+rVV10 on a slab, with HSE06 for the band edges that are marked so", "program": "dft", "known_error": "In our tests on ten faces, ionisation energies were on average 0.4 eV off in HSE06 and 0.8 in r²SCAN, and up to 1.1 and 1.7 too low (MgO), and seven faces' affinities 0.3 and 0.4 eV off on average, and up to 0.9 and 1.2; the surface energy is untested."}, "notes": ["The slab is bare and stoichiometric. A learned potential (PET-OMat) chose its cut and starting positions, from which r²SCAN+rVV10 relaxed it, with its middle held. A reconstruction may have been missed.", "The values leave out spin–orbit coupling.", "The remaining notes are on the crystal's structure and ground state.", "r²SCAN+rVV10 puts Cu's and Ag's filled d levels too high, so such a compound's gap is typically 0.6 to 1.1 eV too narrow, and can close."], "values": {"surface_energy_J_per_m2": 0.32, "ionisation_energy_eV": 4.92, "electron_affinity_eV": 4.16, "ionisation_energy_hse06_eV": 5.14, "electron_affinity_hse06_eV": 3.96, "gap_at_face_eV": 0.76, "tensile_surface_stress_averaged_over_directions_N_per_m": 0.0, "outer_atoms_move_out_from_slab_middle_A": {"Ag": -0.97}}, "structure": {"cell": {"a": 7.189, "b": 7.322, "c": 14.756, "beta": 117.59}, "sites": [["Ag", "4e", 0.0135, 0.1513, 0.3485], ["Ag", "4e", 0.2556, 0.5444, 0.763], ["Si", "4e", 0.3373, 0.6533, 0.5019], ["Te", "4e", 0.0153, 0.7381, 0.8479], ["Te", "4e", 0.3362, 0.1955, 0.0232], ["Te", "4e", 0.3885, 0.6933, 0.1614]], "relaxed_in": "r²SCAN+rVV10", "starting_structure": "a guess, made by putting other elements into another crystal's structure, and relaxing or resizing it with learned potentials", "slab": {"atoms": 48, "thickness_A": 26.2, "surface_cell": {"a": 7.19, "b": 7.32, "gamma": 90.0}}}, "ground_state": {"method": "r²SCAN+rVV10", "program": "dft", "energy_above_hull_meV_per_atom": 15, "magnetic_order": "none"}, "notes_on_the_results": {"notes": ["The cut breaks 11.4 Ag–Te (2.86 to 2.92 Å) bonds per nm², besides 3.8 Ag–Ag (2.91 Å) contacts, for the two new faces together.", "Another cut of this face gives 0.33 J/m²."]}, "run_times": {"this_property": ["The learned potential PET-OMat, first guess at the structure, which DFT may not use (24 atoms): 8 s on 4 vCPUs (AMD EPYC).", "The learned potential PET-OMat, screening and relaxations of candidate slabs, 3 runs (at most 128 atoms): from 66 s (1 face) to 11 min (15 faces) on 16 vCPUs, summing to 14 min.", "r²SCAN+rVV10 relaxation in a fixed cell, 10 runs (cell with vacuum): from 32 s (24 atoms, 16 k-points, 5 steps) to 6.2 min (72 atoms, 8 k-points, 11 steps) on 16 vCPUs, summing to 23 min.", "r²SCAN+rVV10 single point, 16 runs: from 9 s (24 atoms, 9 k-points, cell with vacuum) to 75 s (48 atoms, 12 k-points, cell with vacuum) on 16 vCPUs, summing to 10 min.", "r²SCAN+rVV10 single point with band energies, 7 runs: from 11 s (24 atoms, 24 k-points, bands at 1 k-point) to 4.7 min (72 atoms, 12 k-points, bands at 17 k-points, cell with vacuum) on 16 vCPUs, summing to 12 min.", "HSE06 single point with band energies (24 atoms, 18 k-points, bands at 5 k-points): 72 s on 32 vCPUs (Intel Xeon).", "HSE06 single point (24 atoms, 18 k-points): 39 s on 32 vCPUs (AMD EPYC).", "HSE06 single point, 3 runs (cell with vacuum): from 78 s (24 atoms, 9 k-points) to 6.9 min (48 atoms, 6 k-points) on 16 vCPUs, summing to 11 min.", "Together these used 20 vCPU-hours.", "These runs were for 5 cuts of its faces together."]}}